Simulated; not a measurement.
{"formula": "VBO3", "space_group": "R-3c", "property": "lattice thermal conductivity", "of": {"temperature_K": 600}, "method": {"name": "the phonons' Boltzmann equation with three-phonon, four-phonon and isotope scattering but none by spins, and wave-like tunnelling between branches, on forces from r²SCAN+U", "program": "The DFT code, phono3py 4.13 and FourPhonon 1.3, with our own scripts for the force constants", "known_error": "In our test of r²SCAN near 300 K on 44 crystals that are bonded in three dimensions, it lay typically 13% above single crystals' measured values and 50% above polycrystals', and one in ten was off by a factor of 2. None of those was a metal or a magnet, or held hydrogen."}, "notes": ["The crystal is taken as perfectly ordered, and any mixing of its elements on one kind of site, as in a solid solution, would usually lower the conductivity, and greatly if their masses differ widely.", "The conductivity is a mean over directions, for the perfect lattice as it is at 0 K, whether or not that survives to this temperature.", "The force constants were fitted to the forces in 96 randomly displaced supercells, with Born charges found by perturbation theory with PBEsol+U, on the crystal as relaxed in that, with a U of 2.4 eV on V.", "The forces are those of the ferromagnetic state that was calculated, at 0 K. Heat that the spins carry is left out, and so is their scattering of phonons. That scattering would lower the lattice's part, above all where the spins are disordered. In our test at 300 K, MnF₂, MnO and MnTe, and NiO and Fe₂O₃ with a U, came out at 0.7 to 1.4 times their measured conductivities, but Cr₂O₃ at 3.4 times.", "The strongest bonds set the cubic forces' share, which says little of a loosely held atom.", "The carriers' medians are weighted by the heat that each mode carries, and that of the free path needn't be the product of the other two. These medians follow whichever modes still carry the heat, so more scattering can raise them.", "Branches are counted from the lowest at each wavevector.", "The phonons' mesh has 1,089 wavevectors, and a listed mode's share of the heat is that of all its equivalent wavevectors together. The modes nearest Γ also stand for the longer waves that the mesh misses, so their shares, and those of the lowest frequencies, depend on the mesh.", "Tunnelling between branches is in the conductivity, and is left out of the shares of the heat and of the medians.", "The grains' walls are taken to scatter every phonon. The values by axis within one grain have the bulk crystal's tunnelling.", "The heat capacity and the diffusivity too are the vibrations' alone.", "Wavevectors q are in the reciprocal axes of the conventional cell.", "The remaining notes are on the crystal's structure and ground state.", "The measured crystal that matches it was made under high pressure, and may be only metastable at normal pressure.", "In our tests on oxides, the gap in r²SCAN with a U missed measured ones by 0.5 eV on average, and was about as often too wide as too narrow.", "r²SCAN+U can choose the wrong magnetic order, or give one to a crystal that really has none."], "values": {"conductivity_W_per_m_K": 14, "conductivity_by_axis_W_per_m_K": {"a": 15, "b": 15, "c": 14}, "isotopically_pure_conductivity_W_per_m_K": 15, "conductivity_in_100_nm_grains_W_per_m_K": 11, "conductivity_by_axis_within_one_100_nm_grain_W_per_m_K": {"a": 12, "b": 12, "c": 10}, "frequency_below_which_heat_is_carried_in_100_nm_grains_cm-1": {"50%": 171, "90%": 316}, "percent_of_heat_by_the_lowest_three_branches_in_100_nm_grains": 69, "lattice_thermal_diffusivity_mm2_per_s": 3.7, "isochoric_heat_capacity_MJ_per_m3_K": 3.87, "heat_carriers": {"median_free_path_nm": 17, "median_speed_km_per_s": 4.5, "median_lifetime_ps": 3.8, "percent_of_heat_capacity_that_carries_half_the_heat": 2.5}, "frequency_below_which_heat_is_carried_cm-1": {"50%": 154, "90%": 300}, "percent_of_heat_by_frequency_cm-1": {"0 to 50": 6, "50 to 100": 23, "100 to 150": 20, "150 to 200": 23, "200 to 250": 13, "250 to 300": 6, "300 to 350": 5, "350 to 400": 2, "over 400": 4}, "percent_of_heat_by_branch": {"1": 23, "2": 25, "3": 26, "4": 7, "5": 3, "6": 2, "7 to 30": 13}, "modes_that_carry_the_most_heat": [{"branch": 3, "at": "q = (0, 0, 1/3)", "equivalent_wavevectors": 2, "frequency_cm-1": 61, "speed_km_per_s": 7.8, "lifetime_ps": 40, "percent_of_heat": 3.0}, {"branch": 3, "at": "q = (1/11, 0, 0)", "equivalent_wavevectors": 6, "frequency_cm-1": 75, "speed_km_per_s": 9.8, "lifetime_ps": 9.6, "percent_of_heat": 2.9}, {"branch": 2, "at": "q = (1/11, 0, 0)", "equivalent_wavevectors": 6, "frequency_cm-1": 40, "speed_km_per_s": 5.5, "lifetime_ps": 24, "percent_of_heat": 2.3}, {"branch": 3, "at": "q = (0, 1/11, 1/3)", "equivalent_wavevectors": 6, "frequency_cm-1": 90, "speed_km_per_s": 8.3, "lifetime_ps": 9.3, "percent_of_heat": 1.8}, {"branch": 2, "at": "q = (1/11, 0, 1/3)", "equivalent_wavevectors": 6, "frequency_cm-1": 52, "speed_km_per_s": 4.8, "lifetime_ps": 26, "percent_of_heat": 1.7}, {"branch": 3, "at": "q = (1/11, 0, 1/3)", "equivalent_wavevectors": 6, "frequency_cm-1": 97, "speed_km_per_s": 9.0, "lifetime_ps": 6.1, "percent_of_heat": 1.4}, {"branch": 3, "at": "q = (1/11, 1/11, 1/3)", "equivalent_wavevectors": 12, "frequency_cm-1": 138, "speed_km_per_s": 8.7, "lifetime_ps": 3.9, "percent_of_heat": 1.4}, {"branch": 1, "at": "q = (0, 1/11, 1/3)", "equivalent_wavevectors": 6, "frequency_cm-1": 53, "speed_km_per_s": 4.9, "lifetime_ps": 19, "percent_of_heat": 1.3}], "heat_capacity_weighted_anharmonic_linewidth_percent_of_frequency": 1.4, "cubic_forces_at_classical_thermal_displacements_percent_of_harmonic": 17, "four_phonon_percent_of_heat_carrying_phonons_scattering": 7, "tunnelling_percent_of_conductivity": 3}, "structure": {"cell": {"a": 4.628, "c": 14.55}, "sites": [["V", "6b", 0, 0, 0], ["B", "6a", 0, 0, 0.25], ["O", "18e", 0.2976, 0, 0.25]], "relaxed_in": "r²SCAN+U (U = 1 eV on V)", "starting_structure": "a measured one from the Crystallography Open Database"}, "ground_state": {"method": "r²SCAN+U", "program": "dft", "energy_above_hull_meV_per_atom": 0, "magnetic_order": "ferromagnetic"}, "notes_on_the_results": {"notes": ["The conductivity would be 8% higher without four-phonon scattering, and unchanged in the relaxation-time approximation.", "Our own correction for the longest sound waves, which phono3py's mesh samples poorly, gives 8% of the conductivity.", "Tunnelling isn't calculated again for the mean values without four-phonon scattering, with one isotope of each element and in grains, but is held at 0.50 W/(m K).", "By the fitted force constants, the lowest optical mode at Γ is 247 cm⁻¹, with 74% of its kinetic energy on O and 25% on V; and the lowest mode of the waves that double the cell, at q = (0, 0, 3/2), is 157 cm⁻¹, moving the atoms mostly perpendicular to c, with 47% of its kinetic energy on O, 43% on V and 10% on B.", "A separate calculation of its harmonic spectrum, by frozen waves, found no imaginary mode at its own wavevectors."]}, "run_times": {"this_property": ["Drawing of randomly displaced supercells: 2 s on 4 vCPUs (Intel Xeon).", "r²SCAN+U single point, 44 runs (spin-polarised): from 9 s (40 atoms, 12 k-points) to 78 s (50 atoms, 50 k-points) on 16 vCPUs, summing to 16 min.", "r²SCAN+U single point, 54 runs (spin-polarised): from 21 s (40 atoms, 12 k-points) to 3.5 min (50 atoms, 16 k-points) on 4 vCPUs, summing to 55 min.", "r²SCAN+U single point, 2 runs (50 atoms, 24 k-points, spin-polarised): 4 s each on one H100 GPU.", "PBEsol+U single point, 5 runs (10 atoms, spin-polarised): from 3 s (100 k-points) to 9 s (448 k-points) on 4 vCPUs, summing to 24 s.", "PBEsol+U search for the lowest filling of the orbitals, 2 runs (10 atoms, 25 k-points, spin-polarised, light settings): 2 to 5 s each on 4 vCPUs.", "PBEsol+U relaxation (10 atoms, 100 k-points, spin-polarised, 5 steps): 7 s on 4 vCPUs (Intel Xeon 6975P-C).", "PBEsol+U single point with band energies, 3 runs (10 atoms, 448 k-points, spin-polarised): from 7 s (bands at 22 k-points) to 17 s (bands at 19 k-points) on 4 vCPUs, summing to 40 s.", "PBEsol+U DFPT permittivity and Born charges with their ground state (10 atoms, 245 k-points, 384-point k-mesh for the field's response in a reduced basis, 1,344-point k-mesh for the sum of the electric susceptibility, spin-polarised): 1.8 min on one H100 GPU.", "phono3py and FourPhonon, phonon Boltzmann transport with three-phonon scattering and randomly sampled four-phonon processes, after a fit of force constants to given forces (10 atoms, 1,089 three-phonon q-points): 5.1 min on 16 vCPUs (AMD EPYC).", "Together these used 9.4 vCPU-hours and 2.0 min of an H100."]}}